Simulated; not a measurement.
{"formula": "In2UBr2Cl4", "space_group": "C2/m", "property": "refractive index and optical absorption", "method": {"name": "r²SCAN+U by independent particles, moved to HSE06's gap, without excitons, local fields, phonons or spin–orbit coupling", "program": "dft", "known_error": "We have no test on magnets, and in our tests on 54 other crystals with direct gaps over 1.2 eV, it missed the refractive index measured below the gap by 3% on average."}, "notes": ["In a magnet one shift for all transitions is crude, and those within an ion's own shell, which colour many such crystals, are missing. With uranium, spin–orbit coupling could lower the edge by anything from almost nothing to about 1.2 eV, and no value from this spectrum is corrected for that. If p, d or f levels of uranium form a band edge, spin–orbit coupling mixes them, which can brighten a weak or forbidden transition, though not one that parity forbids, and can shrink the spread between polarisations. r²SCAN+U misplaces the f levels of uranium, so the transitions from or to them are unreliable.", "Spin–orbit coupling, which is left out, splits a partly filled f shell, and may change the gap and this spectrum markedly.", "The onsets share the error of HSE06's gap. We have no test on such magnets, and in our tests on four magnetic dioxides of actinides HSE06 missed the measured gap by 0.3 eV on average.", "Coordinates of k are in the reciprocal axes of the conventional cell.", "The remaining notes are on the crystal's structure and ground state.", "The ground state's moments on uranium are the spins alone, without the orbital moments that spin–orbit coupling brings. The real moments on uranium, and their order, may be quite different, or they may vanish.", "In our tests on UO₂, CeO₂ and CeF₃, the gap in r²SCAN+U was about 1 to 3 eV too narrow (against the measured gaps in Chen and Kaltsoyannis, J. Phys. Chem. C 126, 11426, 2022; Lukens et al., Chemical Science, 2023; and Itoh et al., Journal of Luminescence, 2009).", "r²SCAN+U can choose the wrong magnetic order, or give one to a crystal that really has none."], "caution": "Some of these results are doubtful; see the notes after them.", "values": {"refractive_index_at_long_wavelengths": 1.9, "electronic_permittivity": 3.6, "refractive_index_at_589_nm": 1.96, "refractive_index_at_589_nm_by_polarisation": {"at 41° from c": 1.91, "along b": 1.93, "at 46° from a": 2.03}, "birefringence_at_long_wavelengths": 0.101, "birefringence_at_589_nm": 0.124, "abbe_number": 20, "onset_of_direct_absorption_at_1_per_μm_eV": 3.14, "onset_above_band_gap_eV": 0.11, "onset_of_direct_absorption_at_10_per_μm_eV": 4.8, "direct_absorption_at_589_nm_per_μm": 0, "efficiency_of_an_ideal_solar_cell_0.5_μm_thick_by_direct_absorption_percent": 1.9}, "structure": {"cell": {"a": 12.887, "b": 7.217, "c": 6.783, "beta": 95.12}, "sites": [["In", "4i", 0.2991, 0, 0.7522], ["U", "2a", 0, 0, 0], ["Br", "4i", 0.1385, 0, 0.3405], ["Cl", "8j", 0.1201, 0.2507, 0.8525]], "relaxed_in": "r²SCAN+U (U = 1 eV on uranium)", "starting_structure": "a calculated one from the Alexandria database"}, "ground_state": {"method": "r²SCAN+U", "program": "dft", "energy_above_hull_meV_per_atom": 79, "magnetic_order": "ferromagnetic", "kind_of_order_is_decided_in_this_method": false}, "notes_on_the_results": {"notes": ["Every transition is moved up by 1.24 eV, which makes the least direct gap 3.05 eV, as in HSE06. The band gap in HSE06 is 3.02 eV, and without phonons nothing is absorbed between the two.", "The transition across r²SCAN+U's least direct gap, at a point near k = (0.98, 0.35, −0.01), is forbidden or nearly so: its Kane energy 2|p|²/m is under 0.01 eV. The first transition at that point whose mean Kane energy is 1 eV or more lies 2.50 eV higher.", "Some polarisation reaches 1 per μm at 3.12 eV, but from 3.26 to 3.48 eV none does, and only at 3.71 eV do they all. The first polarisation lies at 46° from a and the last at 40° from a, 86° apart. In between, the strongest absorption falls back to 0.00 per μm, at 3.37 eV.", "Up to 10 eV, the mean ε₂, smoothed by 0.1 eV, has peaks of 0.40 at 3.7 eV and 6.6 at 7.1 eV.", "Sunlight (AM1.5G) offers 1.7 mA/cm² above the band gap of 3.02 eV, of which a film 500 nm thick on a mirror, with no reflection at its front, absorbs 0.7. With only the radiative loss of a perfect absorber with that gap, a film's efficiency would be 1.9%.", "A weaker band lies below the main absorption, and the onset at 1 per μm may be either's.", "The remaining notes are on the crystal's structure and ground state.", "The magnetic order is undecided, since the lowest states are too close to rank with confidence."]}, "run_times": {"this_property": ["HSE06 single point with band energies, 2 runs (9 atoms, 24 k-points, bands at 9 k-points, spin-polarised): 5.5 to 15 min each on 16 vCPUs (Intel Xeon).", "PBEsol+U single point, 3 runs (9 atoms, 9 k-points, spin-polarised): 6 to 57 s each on 4 vCPUs (Intel Xeon), summing to 90 s.", "PBEsol+U search for the lowest filling of the orbitals (9 atoms, 9 k-points, spin-polarised, light settings): 98 s on 4 vCPUs (Intel Xeon).", "r²SCAN+U single point with independent-particle optics, 2 runs (9 atoms, 144 k-points, spin-polarised): 57 s (1 k-point for the optics, 31 empty bands) and 7.0 min (66 empty bands, k·p interpolation between the k-points) on 16 vCPUs (Intel Xeon).", "Together these used 7.8 vCPU-hours."]}}